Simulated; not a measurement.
{"formula": "AgCuPO4", "space_group": "P2_1/c", "property": "a calculation that gave no result", "of": {"calculation": "magnetocrystalline anisotropy", "settings": {"functional": "r2SCAN", "self-consistent": false}}, "method": {"name": "magnetocrystalline anisotropy, for the crystal as relaxed in r²SCAN", "program": "dft"}, "notes": ["The remaining notes are on the crystal's structure and ground state.", "r²SCAN binds monovalent Cu in oxides too weakly against divalent Cu and the metal, by about 0.1 eV for each Cu atom in our test against measurement. So it makes Cu₂O unstable against CuO and Cu, though the real one is stable.", "r²SCAN can choose the wrong magnetic order, or give one to a crystal that really has none."], "caution": "The crystal's structure or ground state is in some doubt; see the notes after the results.", "structure": {"cell": {"a": 7.865, "b": 5.594, "c": 7.535, "beta": 98.68}, "sites": [["Ag", "4e", 0.0688, 0.1195, 0.3071], ["Cu", "4e", 0.4076, 0.1203, 0.6384], ["P", "4e", 0.2754, 0.6172, 0.4912], ["O", "4e", 0.1053, 0.7473, 0.4892], ["O", "4e", 0.2723, 0.0143, 0.8123], ["O", "4e", 0.3109, 0.0592, 0.1519], ["O", "4e", 0.4274, 0.6965, 0.0192]], "relaxed_in": "r²SCAN", "starting_structure": "a measured one from the Crystallography Open Database"}, "ground_state": {"method": "r²SCAN", "program": "dft", "energy_above_hull_meV_per_atom": 3, "magnetic_order": "antiferromagnetic"}, "notes_on_the_results": {"notes": ["The anisotropy is not settled, since second variation couldn't be solved, and self-consistent runs alone aren't made for an order of so low a symmetry. The finest k-mesh has 36 points, with a smearing of 0.05 eV.", "The remaining notes are on the crystal's structure and ground state.", "Without a U, the gap in r²SCAN of a compound with moments on an open d shell can be several times too narrow."]}, "run_times": {"this_calculation": ["r²SCAN single point with force-theorem magnetic anisotropy, stopped by an error (28 atoms, 36 k-points, spin-polarised): 68 s on 16 vCPUs (AMD EPYC).", "r²SCAN single point (28 atoms, 36 k-points, spin-polarised): 37 s on 16 vCPUs (AMD EPYC).", "pymatgen, Ewald sums of magnetic dipoles: 1 s on 4 vCPUs (AMD EPYC).", "Together these used 28 vCPU-minutes."]}}